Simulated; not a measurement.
{"formula": "BaCdO2", "space_group": "Pnma", "property": "electric field gradients and quadrupole couplings", "method": {"name": "r²SCAN", "program": "dft", "known_error": "In our tests on 74 crystals, 83 quadrupole couplings of various elements lay typically 10% from the measured ones, and within 25% four times in five, though small ones can be far off."}, "notes": ["The gradients are for atoms at rest. Vzz is the tensor's principal value of largest size. A coupling is the size of eQVzz/h, for the isotope's tabulated quadrupole moment Q (Stone, IAEA, INDC(NDS)-0833, 2021). A site's number counts its element's sites in the structure's order.", "The remaining notes are on the crystal's structure and ground state.", "The gap of an oxide of Zn, Cd, In or tetravalent Sn in r²SCAN is often half the real one."], "caution": "Some of these results are doubtful; see the notes after them.", "structure": {"cell": {"a": 6.162, "b": 3.67, "c": 11.968}, "sites": [["Ba", "4c", 0.1024, 0.25, 0.1425], ["Cd", "4c", 0.4072, 0.25, 0.8931], ["O", "4c", 0.1451, 0.25, 0.749], ["O", "4c", 0.2192, 0.25, 0.4819]], "relaxed_in": "r²SCAN", "starting_structure": "a measured one from the Crystallography Open Database"}, "values": {"sites": {"Ba": {"Vzz_1e21_V_per_m2": 6.45, "asymmetry": 0.09, "isotope": "137Ba", "quadrupole_coupling_size_MHz": 36.8, "highest_NQR_line_MHz": 18.4}, "Cd": {"Vzz_1e21_V_per_m2": -4.05, "asymmetry": 0.09}, "O1": {"Vzz_1e21_V_per_m2": 8.3, "asymmetry": 0.18, "Vzz_axis": "towards a neighbouring Cd", "isotope": "17O", "quadrupole_coupling_size_MHz": 5.14, "highest_NQR_line_MHz": 1.53}, "O2": {"Vzz_1e21_V_per_m2": 2.37, "asymmetry": 0.96, "Vzz_axis": "along b", "isotope": "17O", "quadrupole_coupling_size_MHz": 1.47, "highest_NQR_line_MHz": 0.39}}}, "ground_state": {"method": "r²SCAN", "program": "dft", "energy_above_hull_meV_per_atom": 0, "magnetic_order": "none"}, "notes_on_the_results": {"notes": ["By Löwdin's projections, O1's p orbital along the axis of Vzz holds 1.62 electrons, and the two across it 1.73 each on average; O2's p orbital along the axis of Vzz holds 1.69 electrons, and the two across it 1.73 each on average. These counts move charge from anions to cations, so they compare only between sites with like neighbours, and to about 0.03 electron. In our tests an imbalance of under 0.2 electron followed the gradient poorly.", "Where the asymmetry is near 1, Vzz's sign and axis say little."]}, "run_times": {"this_property": ["r²SCAN single point with electric field gradients (16 atoms, 162 k-points): 20 s on 4 vCPUs (AMD EPYC).", "r²SCAN single point (16 atoms, 162 k-points): 30 s on 4 vCPUs (AMD EPYC).", "Together these used 3.3 vCPU-minutes."]}}